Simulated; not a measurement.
{"step": "AlH(CH3)2Cl* + RuCl3* → Ru(CH3)Cl3* + AlH(CH3)Cl*", "face": "RuAl(110)", "about": "Part of a network of reactions for the thermal atomic layer deposition of RuAl on itself. The slab was cut from the crystal at rev-vdW-DF2's lattice (a = 2.993 Å), and is 6.3 Å thick, with its lowest 50% of atoms held and Al and Ru outermost. In rev-vdW-DF2 its surface energy is 42% above that of the lowest face that was tried, (100), at chemical potentials midway between those of the film's equilibria with its two neighbouring solids. In rev-vdW-DF2's tests of this slab with Cl, CO and an adatom, a finer k-mesh than the energies' moved an energy of adsorption by up to 0.007 eV (0.4%), a wider cell (where the site was the same) by 0.01 eV (0.6%), and more held layers by 0.05 eV (2.7%), where the percentages are of those energies' mean size. The clean slab has no moment in rev-vdW-DF2, but r²SCAN+rVV10 has a magnetic state that is 1 meV an atom lower, which isn't used.", "method": "Plane-wave PAW DFT in our DFT code. rev-vdW-DF2 made the structures and vibrations, from starts that learned potentials proposed, and r²SCAN+rVV10, optB88-vdW and RPBE are single points on those structures. optB88-vdW is close kin to rev-vdW-DF2, so their agreement shows little, and RPBE has no dispersion, so it binds large fragments too weakly. A star marks what is adsorbed. Each fragment is alone in its cell on a clean face, where a film that grows is crowded and rough. Energies are electronic, with no zero-point energy unless they say so. The slab is Al32Ru32, with its lowest 32 atoms held, in a cell of 1.01 nm² by 25 Å, with a dipole correction. Its k-mesh is 2×2 shifted for structures and 3×3 for energies, which are extrapolated from a Gaussian smearing of 0.2 eV. Each energy had a search for lower electronic states. rev-vdW-DF2's also tested for a magnet, and the other methods have spin only where it found one. Wavenumbers are with the slab held still, so by the reduced mass the stretch of a bond to one of its atoms is too low, by up to about half where that atom is much the lighter. Reactants and products are each at their lowest found, and apart, from runs that aren't among those timed here. Atoms count as bonded within 1.22 times the sum of their covalent radii plus 0.1 Å, and hollows of different stacking aren't told apart.", "search": "The learned potential PET-MAD began 36 scans and 80 guesses with the bonds half made, and refined the lowest, which it also tried at 24 other places. Another learned potential climbed from 32 copies of the lowest tops. DFT tried 2 of the lowest paths, and a lower one may exist. Moves between sites and conformers are taken to be faster than the step. One calculator jumped between all these structures, which is the likely cause of any warning on its trajectory's energy.", "known_errors": ["Against 15 barriers of small molecules on Ru, Rh, Ir and NiAl, derived from measurements (three are those of functionals that match molecular beams, one of them RPBE), the mean absolute error was 0.41 eV (46% of the mean size) in rev-vdW-DF2, 0.50 (55%) in r²SCAN+rVV10, 0.35 (39%) in optB88-vdW and 0.16 (18%) in RPBE. On average rev-vdW-DF2 put the 7 from the gas 0.56 eV (77%) too low, the 5 splittings on the surface 0.29 eV (31%) too low and the 3 recombinations 0.28 eV (22%) too high. In rev-vdW-DF2, 29 differences between them of over 0.2 eV (0.87 on average) were 58% off, and 86% had the right sign. So rev-vdW-DF2 missed our pass mark (0.2 eV and 25%, with differences under 50% off and 85% right in sign). RPBE met it. Trends between faces are barely tested. No measured case had a halogen, a precursor or a large ligand, or was on Mo or a silicide.", "In all 26 whole reactions that were checked against tabulated enthalpies (of metal halides, carbonyls and RuO₄), all four methods put the way from the gaseous precursor to the film too far uphill, by a mean 1.6 to 1.9 eV a molecule (47% to 57% of the mean size). Their spread doesn't show this error, and how it's shared among the steps is unknown.", "A random 162 steps were searched again on PET-MAD alone, about three times as hard and from another seed. In rev-vdW-DF2 its top was over 0.1 eV lower (about 14% of a typical barrier) in 24, and that much higher in 11. Only 10 of the lower ones were converged saddles that lead to the products, and those were at most 0.5 eV lower.", "As a test of the program alone, VASP made r²SCAN+rVV10 single points on the same structures for 1099 steps of smaller fragments without spin. Its barriers differed from our DFT code's by a mean 0.004 eV (0.6% of their mean size), and by at most 0.03."], "outcome": "On the lowest proposed path DFT couldn't converge this step's saddle, so the barrier is only an estimate, which may be too high or too low. The top is no stationary point: DFT relaxed it with its reacting coordinates held where PET-MAD's path was highest, and with springs on any other bond within the adsorbate that was about to part. ", "reaction_energy_eV": {"rev-vdW-DF2": -1.19, "r²SCAN+rVV10": -1.19, "optB88-vdW": -1.23, "RPBE": -1.38, "range": "0.19 eV, 15% of their mean size (0.04 eV without RPBE)", "signs": "agree"}, "in_rev-vdW-DF2": {"apart": {"AlH(CH3)2Cl*": "Al to 1 Al and 2 Ru; C to 1 Ru; Cl to 1 Al and 2 Ru; H to 1 Al and 2 Ru", "RuCl3*": "Ru to 2 Al and 2 Ru; Cl to 1 Ru; Cl to 2 Ru (×2)", "AlH(CH3)Cl*": "Al to 1 Al and 2 Ru; Cl to 1 Ru; H to 1 Ru", "Ru(CH3)Cl3*": "Ru to 1 Al and 2 Ru; C to 1 Ru; H to 1 Ru; Cl to 1 Ru (×3)"}, "at_the_top": {"bonds_to_the_slab_Å": {"Al1–Ru(s)": [2.47, 2.52], "Al1–Al(s)": [2.99, 3.11], "C2–Ru(s)": [2.44], "H3–Ru(s)": [1.96], "Cl10–Al(s)": [2.6, 2.67], "Cl10–Ru(s)": [2.8], "H11–Ru(s)": [1.67], "Ru12–Al(s)": [2.56, 2.59], "Ru12–Ru(s)": [2.83, 2.94], "Cl13–Al(s)": [2.46], "Cl13–Ru(s)": [2.6], "Cl14–Ru(s)": [2.43], "Cl15–Ru(s)": [2.42]}, "own_bonds_Å": {"Al1–C2": 2.44, "C2–H3": 1.18, "Al1–C6": 1.96, "Al1–Cl10": 2.71, "Al1–H11": 1.89, "C2–Ru12": 2.46, "Ru12–Cl13": 2.52, "Ru12–Cl14": 2.34, "Ru12–Cl15": 2.35}, "bader_charge_e": -1.64, "bader_charges_e": {"Al1": 2.05, "C2": -0.56, "C6": -0.71, "Cl10": -0.71, "Ru12": 0.04, "Cl13": -0.59, "Cl14": -0.47, "Cl15": -0.47}, "work_function_eV": {"clean": 4.91, "with_it": 4.85}, "d_band_centre_of_the_bonded_atoms_when_clean_eV": -0.83, "largest_move_of_a_slab_atom_Å": 0.23, "wavenumbers_cm-1": "249i 28i 57 59 69 75 82 95 114 129 135 145 158 169 178 191 197 205 211 223 231 250 271 294 318 517 583 632 647 670 782 809 850 1151 1182 1343 1395 1402 1770 2037 2925 2989 2999 3017 3093", "structure_Å": "Al1 0.00 0.00 2.12; C2 2.18 1.11 2.24; H3 2.27 1.96 1.43; H4 2.78 0.19 2.29; H5 1.82 1.51 3.19; C6 -0.10 -0.22 4.07; H7 0.17 0.69 4.63; H8 -1.12 -0.51 4.36; H9 0.58 -1.03 4.39; Cl10 -0.99 2.52 2.02; H11 -1.44 -1.15 1.68; Ru12 4.17 2.52 1.99; Cl13 6.12 4.12 2.11; Cl14 2.69 4.28 2.47; Cl15 5.70 0.79 2.43; Al(s) -1.81 1.23 -0.08; Al(s) 1.71 -1.11 -0.06; Ru(s) 0.87 1.38 0.19; Ru(s) -0.86 -1.16 0.12; Al(s) -0.01 3.86 -0.08; Ru(s) 7.73 3.73 0.11; Al(s) 5.14 3.72 -0.10; Al(s) 3.46 1.35 -0.18; Ru(s) 5.97 1.23 0.06; Ru(s) 2.58 3.87 0.07"}}, "run_times": ["a search for a fragment's poses with the learned potential PET-MAD (75 atoms): 351 s on 16 vCPUs (Intel Xeon).", "a search for a step's saddles with the learned potential PET-MAD (79 atoms): 3,021 s on 16 vCPUs (Intel Xeon).", "rev-vdW-DF2 search for a saddle and its ends in our DFT code, with the learned potential PET-MAD choosing the steps (79 atoms): 1,257 s on 16 vCPUs (Intel Xeon).", "rev-vdW-DF2 relaxation of a slab in our DFT code (64 atoms): 22 s on 16 vCPUs (AMD EPYC).", "rev-vdW-DF2 single point on a slab in our DFT code, with a search for lower electronic states, 3 runs (64 to 79 atoms): 15 to 615 s each on 16 vCPUs (AMD EPYC, Intel Xeon).", "r²SCAN+rVV10 single point on a slab in our DFT code, with a search for lower electronic states, 2 runs (64 to 79 atoms): 158 to 202 s each on 16 vCPUs (Intel Xeon).", "optB88-vdW single point on a slab in our DFT code, with a search for lower electronic states, 2 runs (64 to 79 atoms): 29 to 92 s each on 16 vCPUs (AMD EPYC, Intel Xeon).", "RPBE single point on a slab in our DFT code, with a search for lower electronic states, 2 runs (64 to 79 atoms): 24 to 59 s each on 16 vCPUs (AMD EPYC, Intel Xeon).", "searches for saddles and their ends with a learned potential, and not DFT (79 atoms): 9 s on one shared H100.", "rev-vdW-DF2 force constants of an adsorbate by finite differences in our DFT code, 3 runs (79 atoms): 395 to 867 s each on 16 vCPUs (Intel Xeon)."]}